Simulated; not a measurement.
{"guest": "H", "face": "tetragonal MoSi₂(112)", "about": "H in place of Mo, from the face inwards. That bears on whether it gathers at the face of a growing film of MoSi2, or is buried in it. The face was cut from the crystal with a = 3.22, c = 7.87 Å, with Si outermost. Its outer atoms shift off their symmetric places, in patterns that lie within 0.02 eV a cell of one another.", "method": "Plane-wave PAW DFT in VASP 6.6.1, with its usual datasets at 450 eV. rev-vdW-DF2 made the structures, from the proposals of the learned potential PET-MAD. RPBE, BEEF-vdW and r²SCAN+rVV10 are single points on those, with all lengths scaled to each one's own lattice. The face is an ideal one, in a small cell with no other defect, and energies are electronic unless they say otherwise. The slab is Mo20Si48, 10.3 Å thick with its lowest 20 atoms held, in a cell of 0.83 nm² by 24 Å. Its k-mesh is 3×2 shifted for structures and 4×4 shifted for energies, which are extrapolated from a Gaussian smearing of 0.2 eV, and have a dipole correction. The slab's runs have no spin, and each state was tested for a magnet from one start in rev-vdW-DF2. As the clean slab relaxed, an atom moved by 0.34 Å from the ideal cut. Against rev-vdW-DF2's, lengths are +0.5% in RPBE, +0.0% in BEEF-vdW, -0.5% in r²SCAN+rVV10. The guest is counted from ½ H2, in the gas, and the atom that it replaces from solid Mo, which needn't be in equilibrium with this compound.", "search": "One Mo atom was replaced in each of 3 of its planes. At each site, PET-MAD relaxed 32 starts up to 1.5 Å off the site, and DFT the lowest one or two that stayed within 2.4 Å of it and left the other atoms on theirs. Any structure in which whole planes of the film had slid was set aside, even if lower, since these values are for the unfaulted film. The guest may be lower between the atoms, on top of the face, or where a neighbour has filled the site, none of which is sought here, and nor is any barrier.", "known_errors": ["Our check against measurements, mostly quoted ones, had only lone atoms in pure metals, with no halogen and only two on a lattice site. It added the interstitials' zero-point energies. For the deepest H's energy against the enthalpy of solution in the bulk, in 14 cases (H), rev-vdW-DF2 was off by a mean 0.11 eV (24% of their mean size), and by 21% in the changes between them, which met our mark. The first figure is 42% in RPBE, 52% in BEEF-vdW and 23% in r²SCAN+rVV10. For the face's state against the deepest, beside the enthalpy of segregation, in 15 cases (C, S, Si and H), rev-vdW-DF2 was off by a mean 0.29 eV (23% of their mean size), and by 56% in the changes between them, which missed our mark. The first figure is 25% in RPBE, 25% in BEEF-vdW and 30% in r²SCAN+rVV10. Those on a lattice site were off by 0.70 eV (50%) and 0.75 eV (79%), against measurements that we had marked beforehand as weak.", "In random samples, the differences between a case's states and tops moved by a mean 0.01 eV (1% of their mean size) and at most 0.10 eV, in 174 cases, with two more k-points each way in rev-vdW-DF2. Lone atoms' formation energies then moved by a mean 0.01 eV (1% of their mean size) and at most 0.14 eV, in 171 cases. The Bader charges' grid wasn't tested.", "Our DFT code, a second code with its own datasets, differed on the energies between states and tops by a mean 0.02 eV (1% of their mean size) and at most 0.14 eV, in 122 cases, and in r²SCAN+rVV10 by a mean 0.02 eV (1% of their mean size) and at most 0.15 eV, in 122 cases. It didn't repeat the formation energies.", "On lattice sites, a larger slab moved those differences in rev-vdW-DF2 by a mean 0.11 eV (13% of their mean size) and at most 0.53 eV, in 18 cases, and the formation energies by a mean 0.09 eV (5% of their mean size) and at most 0.59 eV, in 20 cases.", "Between the atoms, a larger slab moved those differences in rev-vdW-DF2 by a mean 0.08 eV (4% of their mean size) and at most 0.37 eV, in 9 cases, and the formation energies by a mean 0.05 eV (4% of their mean size) and at most 0.20 eV, in 9 cases.", "With three times the starts, on the same potential, 1 of 119 states and 1 of 15 tops were new or over 0.05 eV lower."], "sites": [{"site_under_the_outermost_atoms_Å": 1.1, "the_guest_lies": "at the side of the vacancy, whose own cost these energies include", "formation_energy_eV": {"rev-vdW-DF2": 2.98, "RPBE": 3.15, "BEEF-vdW": 3.16, "r²SCAN+rVV10": 3.33, "range": "0.35 eV, 11% of their mean size", "signs": "agree"}, "energy_over_that_at_5.0_Å_eV": {"rev-vdW-DF2": -0.87, "RPBE": -0.8, "BEEF-vdW": -1.08, "r²SCAN+rVV10": -0.95, "range": "0.28 eV, 30% of their mean size", "signs": "agree"}, "in_rev-vdW-DF2": {"move_off_the_site_Å": 2.36, "height_over_the_clean_face's_outermost_atoms_Å": 0.63, "nearest_neighbours_Å": {"Si": [1.5]}, "bader_charge_e": -0.57, "largest_move_of_a_film_atom_Å": 0.41, "it_and_its_neighbours_Å": "H 0.00 0.00 0.63; Si 0.92 -0.56 -0.42"}}, {"site_under_the_outermost_atoms_Å": 3.1, "the_guest_lies": "at the side of the vacancy, whose own cost these energies include", "formation_energy_eV": {"rev-vdW-DF2": 3.35, "RPBE": 3.45, "BEEF-vdW": 3.67, "r²SCAN+rVV10": 3.65, "range": "0.32 eV, 9% of their mean size", "signs": "agree"}, "energy_over_that_at_5.0_Å_eV": {"rev-vdW-DF2": -0.5, "RPBE": -0.49, "BEEF-vdW": -0.56, "r²SCAN+rVV10": -0.63, "range": "0.14 eV, 26% of their mean size", "signs": "agree"}, "in_rev-vdW-DF2": {"move_off_the_site_Å": 1.22, "height_over_the_clean_face's_outermost_atoms_Å": -3.66, "nearest_neighbours_Å": {"Si": [1.55]}, "bader_charge_e": -0.6, "largest_move_of_a_film_atom_Å": 0.5, "it_and_its_neighbours_Å": "H 0.00 0.00 -3.66; Si 0.00 1.35 -4.42"}}, {"site_under_the_outermost_atoms_Å": 5.0, "the_guest_lies": "at the side of the vacancy, whose own cost these energies include", "formation_energy_eV": {"rev-vdW-DF2": 3.85, "RPBE": 3.95, "BEEF-vdW": 4.24, "r²SCAN+rVV10": 4.28, "range": "0.43 eV, 11% of their mean size", "signs": "agree"}, "in_rev-vdW-DF2": {"move_off_the_site_Å": 1.52, "height_over_the_clean_face's_outermost_atoms_Å": -5.65, "nearest_neighbours_Å": {"Mo": [1.8], "Si": [1.9, 1.94]}, "bader_charge_e": -0.4, "largest_move_of_a_film_atom_Å": 0.22, "it_and_its_neighbours_Å": "H 0.00 0.00 -5.65; Mo 1.23 -0.18 -6.95; Si -1.08 -1.35 -6.42; Si 1.34 -0.15 -4.25"}}], "doubts": ["Some of these results are doubtful; see the notes after them."], "notes_on_the_results": {"doubts": ["The state at 1.1 Å isn't the lowest that was found. A structure with the guest over 2.4 Å from the site lies 0.39 eV lower, in rev-vdW-DF2 on the structures' mesh, and such structures weren't sought for themselves."]}, "run_times": ["rev-vdW-DF2 single points on a crystal at several volumes in VASP, 2 runs (1 to 3 atoms): 353 to 444 s each on 16 vCPUs (AMD EPYC).", "RPBE single points on a crystal at several volumes in VASP, 2 runs (1 to 3 atoms): 25 to 72 s each on 16 vCPUs (AMD EPYC).", "BEEF-vdW single points on a crystal at several volumes in VASP, 2 runs (1 to 3 atoms): 420 to 454 s each on 16 vCPUs (AMD EPYC).", "r²SCAN+rVV10 single points on a crystal at several volumes in VASP, 2 runs (1 to 3 atoms): 94 to 568 s each on 16 vCPUs (AMD EPYC).", "a search with the learned potential PET-MAD, 4 runs (68 atoms): 48 to 144 s each on 16 vCPUs (AMD EPYC, Intel Xeon).", "rev-vdW-DF2 relaxation of a slab in VASP, with the learned potential PET-MAD choosing the steps, 9 runs (68 atoms): 512 to 1,064 s each on 16 vCPUs (AMD EPYC, Intel Xeon).", "rev-vdW-DF2 single point on a slab in VASP, with Bader's charges by critic2, 6 runs (68 atoms): 427 to 807 s each on 16 vCPUs (AMD EPYC, Intel Xeon).", "RPBE, BEEF-vdW and r²SCAN+rVV10 single points on a slab in VASP, 4 runs (68 atoms): 2,379 to 2,738 s each on 16 vCPUs (AMD EPYC, Intel Xeon).", "rev-vdW-DF2 test for spin in VASP, 4 runs (68 atoms): 750 to 1,103 s each on 16 vCPUs (AMD EPYC, Intel Xeon).", "rev-vdW-DF2 relaxation of a molecule, and its single points in four functionals, in VASP (2 atoms): 132 s on 16 vCPUs (AMD EPYC)."]}